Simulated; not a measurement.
{"formula": "CaB2C6", "space_group": "Fmm2", "property": "electronic permittivity and Born charges", "method": {"name": "HSE06 perturbation theory, with the ions held, on the structure from r²SCAN", "program": "dft", "known_error": "In our tests of HSE06 on 19 crystals without moments, the electronic permittivity was typically 2% from the measured one, and at worst 35% too low."}, "notes": ["Those differ slightly, which adds to the error of any difference between the runs, and can by itself fail a check.", "The indices and the reflectance, at normal incidence, hold well below the gap and above the vibrations, and the polarisability is by Clausius and Mossotti's relation. A single permittivity is a mean over directions, and the single index and the reflectance follow from the mean electronic permittivity. The principal indices are listed lowest first, and the birefringence is their spread.", "Tensors have x along a and y in the plane of a and b, and a Born tensor is that of the atom at its site's listed position, with a row for each direction of the field. An element's sites are numbered in the structure's order.", "The structure's stability wasn't tested in HSE06."], "caution": "Some of these results are doubtful; see the notes after them.", "values": {"electronic_permittivity": 8.87, "refractive_index": 2.98, "principal_refractive_indices": [1.824, 3.324, 3.499], "birefringence": 1.675, "reflectance_below_the_gap": 0.247, "electronic_polarisability_Å3_per_formula_unit": 17.7, "electronic_permittivity_tensor": [[12.2, 0, 0], [0, 3.33, 0], [0, 0, 11.1]], "born_charges_e": [{"site": "Ca", "mean": 2.23, "tensor": [[1.77, 0, 0], [0, 3.36, 0], [0, 0, 1.57]]}, {"site": "B", "mean": 1.32, "tensor": [[1.5, 0, 0], [0, -0.07, 0.01], [0, 0.04, 2.52]]}, {"site": "C1", "mean": 1.69, "tensor": [[3.5, 0.13, 0], [0.01, -0.24, 0], [0, 0, 1.81]]}, {"site": "C2", "mean": -1.97, "tensor": [[-2.34, 0.09, 0], [0.12, -0.76, 0], [0, 0, -2.8]]}, {"site": "C3", "mean": -2.16, "tensor": [[-3.55, 0, 0], [0, -0.61, -0.11], [0, 0.11, -2.31]]}]}, "structure": {"cell": {"a": 5.145, "b": 8.849, "c": 9.01}, "sites": [["Ca", "4a", 0, 0, 0], ["B", "8c", 0, 0.2422, 0.336], ["C", "8b", 0.25, 0.25, 0.0841], ["C", "8b", 0.25, 0.25, 0.4234], ["C", "8c", 0, 0.2483, 0.1648]], "relaxed_in": "r²SCAN", "starting_structure": "a calculated one from the Materials Project"}, "ground_state": {"method": "r²SCAN", "program": "dft", "energy_above_hull_meV_per_atom": 42, "magnetic_order": "none"}, "notes_on_the_results": {"notes": ["The field's first k-mesh was too coarse, so HSE06's response is from a finer one.", "Where the gap without exact exchange is narrow or closed, as it is here, HSE06's electronic permittivity can be far off.", "The remaining notes are on the crystal's structure and ground state.", "At its size, the gap in r²SCAN is typically 20 to 40% too narrow, by our tests, and can be under half the real one."]}, "run_times": {"this_property": ["HSE06 single point (9 atoms, 105 k-points): 5 s on 16 vCPUs (AMD EPYC).", "HSE06 DFPT permittivity and Born charges with their ground state (9 atoms, 105 k-points): 5.3 min on 16 vCPUs (AMD EPYC).", "r²SCAN DFPT permittivity and Born charges with their ground state (9 atoms, 105 k-points): 32 s on 16 vCPUs (Intel Xeon).", "r²SCAN DFPT permittivity and Born charges with their ground state (9 atoms, 360 k-points, 1,080-point k-mesh for the density and further k-points of its own for the field's response): 36 s on 16 vCPUs (AMD EPYC).", "HSE06 DFPT permittivity and Born charges with their ground state (9 atoms, 7×7×7 k-mesh, further k-points of its own for the field's response): 2.0 min on 32 vCPUs (Intel Xeon).", "Together these used 2.8 vCPU-hours."]}}